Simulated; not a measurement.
{"formula": "KAgCoBr5", "space_group": "C2/c", "property": "relaxed structure and formation energy", "method": {"name": "r²SCAN+U+rVV10 (U = 2.3 eV on Co)", "program": "dft", "known_error": "On oxides and halides with a U in our tests, it missed measured formation enthalpies by 0.03 eV per atom and volumes by 2% on average. Its competing phases and elements may have used any of our builds. Put on one zero, their energies agreed within 0.13 meV per atom in nine of ten, but about one magnetic run in fifty ended in another state."}, "notes": ["The hull is built from a list of measured and predicted phases of these elements, in the same method. Most of those were relaxed by a learned potential and then loosely by DFT, which in a few left the potential's cell as it was.", "The energies of the metals with a U, and of O₂, F₂ and Cl₂, each have a shift that is fitted to measured formation enthalpies.", "A label such as Br1 counts that element's sites, in the structure's order.", "The formation energy is relative to bcc K, fcc Ag, Co's fitted energy and solid Br₂.", "Our list of phases has no other structure of this formula, so none was compared.", "Its gap is called direct or indirect in the zone of the magnetic cell, which is twice as large as the crystal's primitive cell and folds its bands.", "In our tests on five chlorides and bromides, the gap in r²SCAN with a U was up to 1.5 eV too narrow.", "r²SCAN+U+rVV10 can choose the wrong magnetic order, or give one to a crystal that really has none."], "caution": "Some of these results are doubtful; see the notes after them.", "structure": {"cell": {"a": 9.365, "b": 11.828, "c": 9.307, "beta": 110.7}, "sites": [["K", "4e", 0, 0.3657, 0.25], ["Ag", "4a", 0, 0, 0], ["Co", "4e", 0, 0.6952, 0.25], ["Br", "4e", 0, 0.0866, 0.25], ["Br", "8f", 0.133, 0.1938, 0.6173], ["Br", "8f", 0.174, 0.4152, 0.953]], "relaxed_in": "r²SCAN+U+rVV10 (U = 2.3 eV on Co)", "before_relaxation": {"source": "a calculated one from the Alexandria database", "space_group": "C2/c", "cell": {"a": 9.589, "b": 12.556, "c": 9.432, "beta": 110.89}, "sites": [["K", "4e", 0, 0.3475, 0.25], ["Ag", "4a", 0, 0, 0], ["Co", "4e", 0, 0.6799, 0.25], ["Br", "4e", 0, 0.0857, 0.25], ["Br", "8f", 0.1225, 0.2117, 0.6275], ["Br", "8f", 0.1684, 0.4277, 0.9368]]}}, "values": {"formation_energy_eV_per_atom": -0.839, "energy_above_hull_meV_per_atom": 48, "band_gap_eV": 0.19, "gap_is_direct": false, "least_direct_gap_eV": 0.2, "density_g_per_cm3": 4.17, "volume_Å3_per_atom": 30.14, "magnetic_order": "antiferromagnetic", "kind_of_order_is_decided_in_this_method": true, "net_moment_μB_per_formula_unit": 0.0, "dimensions_of_bonding": 3, "is_polar": false, "nearest_neighbours_Å": {"Co–Br": 2.4, "Ag–Br": 2.54, "K–Br": 3.28}, "neighbours": {"K": "9 Br (5 at 3.28 to 3.30 and 4 at 3.72 to 3.79 Å)", "Ag": "6 Br (2 at 2.54, 2 at 2.65 and 2 at 3.09 Å) [AgBr₆ octahedron, uneven bonds, angles 83 to 97°]", "Co": "4 Br (2 at 2.40 and 2 at 2.43 Å) [CoBr₄ tetrahedron, angles 103 to 114°]", "Br1": "2 Ag at 2.54 Å (132° apart) and 1 K at 3.30 Å", "Br2": "1 Co at 2.43 Å, 1 Ag at 2.65 Å (Co–Br–Ag 115°) and 2 K at 3.29 and 3.79 Å", "Br3": "1 Co at 2.40 Å, 1 Ag at 3.09 Å and 2 K at 3.28 and 3.72 Å"}, "shortest_distances_of_other_pairs_Å": {"K–Co": 3.9}, "lowest_mixture_of_other_formulas": [{"formula": "KAgBr3", "space_group": "Pnma", "share_of_atoms": 0.625, "formation_energy_eV_per_atom": -1.013, "structure_is_from": "Alexandria"}, {"formula": "CoBr2", "space_group": "P-3m1", "share_of_atoms": 0.375, "formation_energy_eV_per_atom": -0.679, "structure_is_from": "the Materials Project"}], "energy_above_that_mixture_meV_per_atom": 48}, "notes_on_the_results": {"notes": ["DFT reaches this structure both by itself and after a learned potential has taken the relaxation's first steps. No distortion of lower symmetry was looked for, except any that an order of spins or orbitals brings, so the crystal may be unstable against one.", "Through its 6 Br, Ag shares corners with 2 Ag (Ag–Br–Ag 132°) and 4 Co. Through its 4 Br, Co shares corners with 4 Ag. That count leaves out K.", "Occupations of the d shells' natural orbitals, out of 1 for each spin, with U = 2.3 eV on Co: Co, majority 1.00 × 4, 0.99 and minority 0.99 × 2, 0.13 × 2, 0.10.", "The electrons with a U may settle in several states, and this is the lowest that a search found in this cell."]}, "run_times": {"relaxation_and_ground_state": ["The learned potential PET-OMat, first guess at the structure, which DFT may not use (16 atoms): 11 s on 4 vCPUs (AMD EPYC).", "r²SCAN+U+rVV10 single point, 2 runs (16 atoms, 18 k-points, spin-polarised): 28 to 43 s each on 4 vCPUs (Intel Xeon).", "r²SCAN+U+rVV10 single point, 23 runs: from 10 s (16 atoms, 84 k-points, light settings) to 4.3 min (32 atoms, 120 k-points, spin-polarised) on 16 vCPUs, summing to 20 min.", "r²SCAN+U+rVV10 search for the lowest filling of the orbitals, 3 runs (spin-polarised, light settings): from 3.1 min (32 atoms, 4 k-points) to 3.6 min (16 atoms, 9 k-points) on 4 vCPUs (Intel Xeon), summing to 10 min.", "r²SCAN+U+rVV10 relaxation, 3 runs (16 atoms, spin-polarised): from 15 s (32 k-points, 2 steps) to 69 s (84 k-points, 6 steps) on 16 vCPUs (Intel Xeon), summing to 2.0 min.", "r²SCAN+U+rVV10 single point with band energies, 4 runs (32 atoms, 120 k-points, spin-polarised): from 4.7 min (bands at 21 k-points) to 6.5 min (bands at 48 k-points) on 16 vCPUs (Intel Xeon), summing to 22 min.", "Together these used 12 vCPU-hours."]}}